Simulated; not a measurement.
{"formula": "Tl2AgBr3Cl", "space_group": "Amm2", "property": "electric field gradients and quadrupole couplings", "method": {"name": "r²SCAN+rVV10", "program": "dft", "known_error": "In our tests on 74 crystals, none a known magnet or with a U, 83 quadrupole couplings lay typically 10% from the measured ones, but small ones can be far off, and in four salts with nearly degenerate d orbitals Fe's Mössbauer splittings were mostly 1.6 to 3 times too large."}, "notes": ["The gradients are for atoms at rest. Vzz is the tensor's principal value of largest size. A coupling is the size of eQVzz/h, for the isotope's tabulated quadrupole moment Q (Stone, IAEA, INDC(NDS)-0833, 2021). A site's number counts its element's sites in the structure's order.", "Spin–orbit coupling is left out, which can move the gradients at and beside Tl. In our tests it moved some heavy elements' by next to nothing, and Bi's in Bi₂Se₃ by over half.", "We haven't compared a gradient at Tl with measurement, so the known error doesn't cover it.", "The gradients are those of the magnetic state, whose order, uneven filling of the orbitals or slight distortion can give a site a gradient or an asymmetry that the structure's symmetry forbids. Where it makes a site's atoms differ, the largest is given. An NQR line leaves out the hyperfine field of that order, which would split it.", "The remaining notes are on the crystal's structure and ground state.", "r²SCAN+rVV10 can choose the wrong magnetic order, or give one to a crystal that really has none."], "caution": "Some of these results are doubtful; see the notes after them.", "values": {"sites": {"Tl": {"Vzz_1e21_V_per_m2": -2.0, "asymmetry": 0.85}, "Ag": {"Vzz_1e21_V_per_m2": 6.55, "asymmetry": 0.12}, "Br1": {"Vzz_1e21_V_per_m2": 31.1, "asymmetry": 0.04, "isotope": "79Br", "quadrupole_coupling_size_MHz": 232, "highest_NQR_line_MHz": 116}, "Br2": {"Vzz_1e21_V_per_m2": 28.4, "asymmetry": 0.03, "isotope": "79Br", "quadrupole_coupling_size_MHz": 212, "highest_NQR_line_MHz": 106}, "Cl": {"Vzz_1e21_V_per_m2": 11.5, "asymmetry": 0.15, "Vzz_axis": "along c (towards a neighbouring Ag)", "isotope": "35Cl", "quadrupole_coupling_size_MHz": 22.8, "highest_NQR_line_MHz": 11.4}}}, "structure": {"cell": {"a": 4.15, "b": 10.316, "c": 10.708}, "sites": [["Tl", "4d", 0, 0.2406, 0], ["Ag", "2b", 0.5, 0, 0.2519], ["Br", "2b", 0.5, 0, 0.491], ["Br", "4e", 0.5, 0.2504, 0.2509], ["Cl", "2b", 0.5, 0, 0.0222]], "relaxed_in": "r²SCAN+rVV10", "starting_structure": "a calculated one from the Open Quantum Materials Database"}, "ground_state": {"method": "r²SCAN+rVV10", "program": "dft", "energy_above_hull_meV_per_atom": 72, "magnetic_order": "antiferromagnetic"}, "notes_on_the_results": {"notes": ["By Löwdin's projections, Cl's p orbital along the axis of Vzz holds 1.73 electrons, and the two across it 1.86 each on average. These counts move charge from anions to cations, so they compare only between sites with like neighbours, and to about 0.03 electron. In our tests an imbalance of under 0.2 electron followed the gradient poorly.", "Where the asymmetry is near 1, Vzz's sign and axis say little.", "The remaining notes are on the crystal's structure and ground state.", "In r²SCAN+rVV10, a gap as narrow as this crystal's is often half the real one, or less."]}, "run_times": {"this_property": ["r²SCAN+rVV10 single point with electric field gradients (14 atoms, 96 k-points, spin-polarised): 37 s on 16 vCPUs (Intel Xeon).", "r²SCAN+rVV10 single point (14 atoms, 96 k-points, spin-polarised): 33 s on 16 vCPUs (Intel Xeon).", "Together these used 19 vCPU-minutes."]}}